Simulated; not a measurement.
{"formula": "YRuRh2C", "space_group": "P4/mmm", "property": "Mössbauer parameters", "of": {"nucleus": "99Ru"}, "method": {"name": "r²SCAN", "program": "dft", "known_error": "In our tests its isomer shifts missed 11 measured ones by 0.06 mm/s on average, of a range of 1.9."}, "notes": ["The parameters are for atoms at rest. Velocities are for the γ ray of 89.4 keV. The coupling is eQVzz, for the excited level's tabulated quadrupole moment Q of +231 mb (Stone, IAEA, INDC(NDS)-0833, 2021).", "The isomer shift is against Ru metal, from the density at the nucleus by a straight line that is fitted to the measured shifts of 11 sites. Four of those are complex ions, which we calculated in salts of our own choice. We haven't compared this nucleus's calculated couplings with measured ones."], "structure": {"cell": {"a": 4.161, "c": 4.113}, "sites": [["Y", "1a", 0, 0, 0], ["Ru", "1c", 0.5, 0.5, 0], ["Rh", "2e", 0, 0.5, 0.5], ["C", "1d", 0.5, 0.5, 0.5]], "relaxed_in": "r²SCAN", "starting_structure": "a calculated one from the Alexandria database"}, "values": {"sites": {"Ru": {"isomer_shift_mm_per_s": -0.4, "quadrupole_coupling_mm_per_s": -0.28, "Vzz_1e21_V_per_m2": -3.68, "asymmetry": 0, "Vzz_axis": "along c (towards a neighbouring C)"}}}, "ground_state": {"method": "r²SCAN", "program": "dft", "energy_above_hull_meV_per_atom": 38, "magnetic_order": "none"}, "notes_on_the_results": {"notes": ["By Löwdin's projections, Ru's d orbitals hold 7.34 electrons, and dxy + dx²−y² − (dxz + dyz)/2 − dz² is +0.61, with z along the axis of Vzz. These counts move charge from anions to cations, so they compare only between sites with like neighbours, and to about 0.03 electron. A positive imbalance makes Vzz more positive, but uneven p orbitals, which aren't counted, often outweigh it."]}, "run_times": {"this_property": ["r²SCAN single point with electric field gradients, 2 runs (5 atoms): 17 s (2,592 k-points) and 24 s (5,488 k-points) on 4 vCPUs.", "r²SCAN single point (5 atoms, 1,152 k-points): 10 s on 4 vCPUs (AMD EPYC).", "Together these used 3.4 vCPU-minutes."]}}